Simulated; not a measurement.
{"series": "dissociative adsorption, as the face changes (reaction: PH₃(g) → PH₂* + H*; crystal: 4H-SiC; cover of the other sites: H; site: an atom of a step's edge and a top atom bonded to it)", "what_changes": "the face", "about": "These values are gathered from the members' own records, and the series may have further members that aren't given here. A pair of members is compared in the methods that have both. The methods disagree on it if two put it in opposite orders, each by more than any stated margin, and it's otherwise too close to tell if one is within that margin. Signs are counted likewise. A percentage is null where the mean size is within the margin. Agreement between methods doesn't show that they're right.", "quantities": [{"quantity": "the barrier from the lowest earlier minimum on the surface to the saddle, in eV", "methods_and_checks": ["Plane-wave PAW DFT on slabs in the DFT code, with no zero-point terms. A learned potential proposed the structures, r²SCAN+rVV10 converged them, and any other method is a single point on those. This sort of step missed our check against measurements. Against 3 measured activation energies of hydrides' and HCl's sticking on Si(001) and Ge(001), with zero-point terms added and the lowest of our mechanisms for each, r²SCAN+rVV10 was off by 0.33 eV on average (98% of their mean size), and too low in each. On the same structures the error was 0.26 eV (77%) in HSE06-D3(BJ), 0.21 eV (62%) in rev-vdW-DF2, 0.19 eV (57%) in RPBE. An apparent activation energy of sticking is only a rough measure of the saddle's energy from the gas. RPBE has no dispersion term, so can put a state that dispersion binds, as it does a large adsorbed molecule, far too high. The methods' agreement is therefore also counted without it."], "members": [{"member": "(000-1) with bilayer steps, at an atom of a step's edge and a top atom bonded to it (bare Si and bare C)", "r²SCAN+rVV10": 0.61, "HSE06-D3(BJ)": 0.63, "rev-vdW-DF2": 0.56, "RPBE": 0.55, "ωB97M-V": 0.77}, {"member": "(0001) with bilayer steps, at an atom of a step's edge and a top atom bonded to it (bare C and bare Si)", "r²SCAN+rVV10": 0.69, "HSE06-D3(BJ)": 0.7, "rev-vdW-DF2": 0.63, "RPBE": 0.65, "ωB97M-V": 0.87}], "agreement": {"margin": 0.03, "all methods but RPBE": {"on_each_member's_sign": {"agree": 2, "disagree": 0}, "on_each_pair's_order": {"agree": 1, "disagree": 0}}, "all methods": {"on_each_member's_sign": {"agree": 2, "disagree": 0}, "on_each_pair's_order": {"agree": 1, "disagree": 0}}, "HSE06-D3(BJ) against r²SCAN+rVV10": {"on_each_member's_sign": {"agree": 2, "disagree": 0}, "on_each_pair's_order": {"agree": 1, "disagree": 0}, "mean_difference": 0.015, "mean_absolute_difference_as_percent_of_the_mean_size": 2.3, "mean_absolute_difference_in_changes_between_members_as_percent_of_their_mean_size": 12.5}, "rev-vdW-DF2 against r²SCAN+rVV10": {"on_each_member's_sign": {"agree": 2, "disagree": 0}, "on_each_pair's_order": {"agree": 1, "disagree": 0}, "mean_difference": -0.055, "mean_absolute_difference_as_percent_of_the_mean_size": 8.5, "mean_absolute_difference_in_changes_between_members_as_percent_of_their_mean_size": 12.5}, "ωB97M-V against r²SCAN+rVV10": {"on_each_member's_sign": {"agree": 2, "disagree": 0}, "on_each_pair's_order": {"agree": 1, "disagree": 0}, "mean_difference": 0.17, "mean_absolute_difference_as_percent_of_the_mean_size": 26.2, "mean_absolute_difference_in_changes_between_members_as_percent_of_their_mean_size": 25.0}, "RPBE against r²SCAN+rVV10": {"on_each_member's_sign": {"agree": 2, "disagree": 0}, "on_each_pair's_order": {"agree": 1, "disagree": 0}, "mean_difference": -0.05, "mean_absolute_difference_as_percent_of_the_mean_size": 7.7, "mean_absolute_difference_in_changes_between_members_as_percent_of_their_mean_size": 25.0}}}, {"quantity": "the largest rise on the whole way from the reactants to the products, any desorption included, in eV", "methods_and_checks": ["Plane-wave PAW DFT on slabs in the DFT code, with no zero-point terms. A learned potential proposed the structures, r²SCAN+rVV10 converged them, and any other method is a single point on those. This sort of step missed our check against measurements. Against 3 measured activation energies of hydrides' and HCl's sticking on Si(001) and Ge(001), with zero-point terms added and the lowest of our mechanisms for each, r²SCAN+rVV10 was off by 0.33 eV on average (98% of their mean size), and too low in each. On the same structures the error was 0.26 eV (77%) in HSE06-D3(BJ), 0.21 eV (62%) in rev-vdW-DF2, 0.19 eV (57%) in RPBE. An apparent activation energy of sticking is only a rough measure of the saddle's energy from the gas. RPBE has no dispersion term, so can put a state that dispersion binds, as it does a large adsorbed molecule, far too high. The methods' agreement is therefore also counted without it."], "members": [{"member": "(000-1) with bilayer steps, at an atom of a step's edge and a top atom bonded to it (bare Si and bare C)", "r²SCAN+rVV10": 0.61, "HSE06-D3(BJ)": 0.63, "rev-vdW-DF2": 0.56, "RPBE": 0.55, "ωB97M-V": 0.77}, {"member": "(0001) with bilayer steps, at an atom of a step's edge and a top atom bonded to it (bare C and bare Si)", "r²SCAN+rVV10": 0.69, "HSE06-D3(BJ)": 0.7, "rev-vdW-DF2": 0.63, "RPBE": 0.65, "ωB97M-V": 0.87}], "agreement": {"margin": 0.03, "all methods but RPBE": {"on_each_member's_sign": {"agree": 2, "disagree": 0}, "on_each_pair's_order": {"agree": 1, "disagree": 0}}, "all methods": {"on_each_member's_sign": {"agree": 2, "disagree": 0}, "on_each_pair's_order": {"agree": 1, "disagree": 0}}, "HSE06-D3(BJ) against r²SCAN+rVV10": {"on_each_member's_sign": {"agree": 2, "disagree": 0}, "on_each_pair's_order": {"agree": 1, "disagree": 0}, "mean_difference": 0.015, "mean_absolute_difference_as_percent_of_the_mean_size": 2.3, "mean_absolute_difference_in_changes_between_members_as_percent_of_their_mean_size": 12.5}, "rev-vdW-DF2 against r²SCAN+rVV10": {"on_each_member's_sign": {"agree": 2, "disagree": 0}, "on_each_pair's_order": {"agree": 1, "disagree": 0}, "mean_difference": -0.055, "mean_absolute_difference_as_percent_of_the_mean_size": 8.5, "mean_absolute_difference_in_changes_between_members_as_percent_of_their_mean_size": 12.5}, "ωB97M-V against r²SCAN+rVV10": {"on_each_member's_sign": {"agree": 2, "disagree": 0}, "on_each_pair's_order": {"agree": 1, "disagree": 0}, "mean_difference": 0.17, "mean_absolute_difference_as_percent_of_the_mean_size": 26.2, "mean_absolute_difference_in_changes_between_members_as_percent_of_their_mean_size": 25.0}, "RPBE against r²SCAN+rVV10": {"on_each_member's_sign": {"agree": 2, "disagree": 0}, "on_each_pair's_order": {"agree": 1, "disagree": 0}, "mean_difference": -0.05, "mean_absolute_difference_as_percent_of_the_mean_size": 7.7, "mean_absolute_difference_in_changes_between_members_as_percent_of_their_mean_size": 25.0}}}, {"quantity": "the saddle's energy from the gas, in eV", "methods_and_checks": ["Plane-wave PAW DFT on slabs in the DFT code, with no zero-point terms. A learned potential proposed the structures, r²SCAN+rVV10 converged them, and any other method is a single point on those. This sort of step missed our check against measurements. Against 3 measured activation energies of hydrides' and HCl's sticking on Si(001) and Ge(001), with zero-point terms added and the lowest of our mechanisms for each, r²SCAN+rVV10 was off by 0.33 eV on average (98% of their mean size), and too low in each. On the same structures the error was 0.26 eV (77%) in HSE06-D3(BJ), 0.21 eV (62%) in rev-vdW-DF2, 0.19 eV (57%) in RPBE. An apparent activation energy of sticking is only a rough measure of the saddle's energy from the gas. RPBE has no dispersion term, so can put a state that dispersion binds, as it does a large adsorbed molecule, far too high. The methods' agreement is therefore also counted without it."], "members": [{"member": "(000-1) with bilayer steps, at an atom of a step's edge and a top atom bonded to it (bare Si and bare C)", "r²SCAN+rVV10": -0.22, "HSE06-D3(BJ)": -0.37, "rev-vdW-DF2": -0.16, "RPBE": 0.41, "ωB97M-V": -0.02}, {"member": "(0001) with bilayer steps, at an atom of a step's edge and a top atom bonded to it (bare C and bare Si)", "r²SCAN+rVV10": -0.41, "HSE06-D3(BJ)": -0.54, "rev-vdW-DF2": -0.33, "RPBE": 0.17, "ωB97M-V": -0.19}], "agreement": {"margin": 0.03, "all methods but RPBE": {"on_each_member's_sign": {"agree": 1, "disagree": 0, "too_close_to_tell": 1}, "on_each_pair's_order": {"agree": 1, "disagree": 0}}, "all methods": {"on_each_member's_sign": {"agree": 0, "disagree": 2}, "on_each_pair's_order": {"agree": 1, "disagree": 0}}, "HSE06-D3(BJ) against r²SCAN+rVV10": {"on_each_member's_sign": {"agree": 2, "disagree": 0}, "on_each_pair's_order": {"agree": 1, "disagree": 0}, "mean_difference": -0.14, "mean_absolute_difference_as_percent_of_the_mean_size": 44.4, "mean_absolute_difference_in_changes_between_members_as_percent_of_their_mean_size": 10.5}, "rev-vdW-DF2 against r²SCAN+rVV10": {"on_each_member's_sign": {"agree": 2, "disagree": 0}, "on_each_pair's_order": {"agree": 1, "disagree": 0}, "mean_difference": 0.07, "mean_absolute_difference_as_percent_of_the_mean_size": 22.2, "mean_absolute_difference_in_changes_between_members_as_percent_of_their_mean_size": 10.5}, "ωB97M-V against r²SCAN+rVV10": {"on_each_member's_sign": {"agree": 1, "disagree": 0, "too_close_to_tell": 1}, "on_each_pair's_order": {"agree": 1, "disagree": 0}, "mean_difference": 0.21, "mean_absolute_difference_as_percent_of_the_mean_size": 66.7, "mean_absolute_difference_in_changes_between_members_as_percent_of_their_mean_size": 10.5}, "RPBE against r²SCAN+rVV10": {"on_each_member's_sign": {"agree": 0, "disagree": 2}, "on_each_pair's_order": {"agree": 1, "disagree": 0}, "mean_difference": 0.605, "mean_absolute_difference_as_percent_of_the_mean_size": 192.1, "mean_absolute_difference_in_changes_between_members_as_percent_of_their_mean_size": 26.3}}}, {"quantity": "the adsorption energy, in eV", "methods_and_checks": ["Plane-wave PAW DFT on slabs in the DFT code, with no zero-point terms. A learned potential proposed the structures, r²SCAN+rVV10 converged them, and any other method is a single point on those. This sort of step missed our check against measurements. Against 3 measured activation energies of hydrides' and HCl's sticking on Si(001) and Ge(001), with zero-point terms added and the lowest of our mechanisms for each, r²SCAN+rVV10 was off by 0.33 eV on average (98% of their mean size), and too low in each. On the same structures the error was 0.26 eV (77%) in HSE06-D3(BJ), 0.21 eV (62%) in rev-vdW-DF2, 0.19 eV (57%) in RPBE. An apparent activation energy of sticking is only a rough measure of the saddle's energy from the gas. RPBE has no dispersion term, so can put a state that dispersion binds, as it does a large adsorbed molecule, far too high. The methods' agreement is therefore also counted without it."], "members": [{"member": "(000-1) with bilayer steps, at an atom of a step's edge and a top atom bonded to it (bare Si and bare C)", "r²SCAN+rVV10": -0.83, "HSE06-D3(BJ)": -1.0, "rev-vdW-DF2": -0.73, "RPBE": -0.13, "ωB97M-V": -0.79}, {"member": "(0001) with bilayer steps, at an atom of a step's edge and a top atom bonded to it (bare C and bare Si)", "r²SCAN+rVV10": -1.09, "HSE06-D3(BJ)": -1.23, "rev-vdW-DF2": -0.96, "RPBE": -0.48, "ωB97M-V": -1.06}], "agreement": {"margin": 0.03, "all methods but RPBE": {"on_each_member's_sign": {"agree": 2, "disagree": 0}, "on_each_pair's_order": {"agree": 1, "disagree": 0}}, "all methods": {"on_each_member's_sign": {"agree": 2, "disagree": 0}, "on_each_pair's_order": {"agree": 1, "disagree": 0}}, "HSE06-D3(BJ) against r²SCAN+rVV10": {"on_each_member's_sign": {"agree": 2, "disagree": 0}, "on_each_pair's_order": {"agree": 1, "disagree": 0}, "mean_difference": -0.155, "mean_absolute_difference_as_percent_of_the_mean_size": 16.1, "mean_absolute_difference_in_changes_between_members_as_percent_of_their_mean_size": 11.5}, "rev-vdW-DF2 against r²SCAN+rVV10": {"on_each_member's_sign": {"agree": 2, "disagree": 0}, "on_each_pair's_order": {"agree": 1, "disagree": 0}, "mean_difference": 0.115, "mean_absolute_difference_as_percent_of_the_mean_size": 12.0, "mean_absolute_difference_in_changes_between_members_as_percent_of_their_mean_size": 11.5}, "ωB97M-V against r²SCAN+rVV10": {"on_each_member's_sign": {"agree": 2, "disagree": 0}, "on_each_pair's_order": {"agree": 1, "disagree": 0}, "mean_difference": 0.035, "mean_absolute_difference_as_percent_of_the_mean_size": 3.6, "mean_absolute_difference_in_changes_between_members_as_percent_of_their_mean_size": 3.8}, "RPBE against r²SCAN+rVV10": {"on_each_member's_sign": {"agree": 2, "disagree": 0}, "on_each_pair's_order": {"agree": 1, "disagree": 0}, "mean_difference": 0.655, "mean_absolute_difference_as_percent_of_the_mean_size": 68.2, "mean_absolute_difference_in_changes_between_members_as_percent_of_their_mean_size": 34.6}}}, {"quantity": "the reaction energy, in eV", "methods_and_checks": ["Plane-wave PAW DFT on slabs in the DFT code, with no zero-point terms. A learned potential proposed the structures, r²SCAN+rVV10 converged them, and any other method is a single point on those. This sort of step missed our check against measurements. Against 3 measured activation energies of hydrides' and HCl's sticking on Si(001) and Ge(001), with zero-point terms added and the lowest of our mechanisms for each, r²SCAN+rVV10 was off by 0.33 eV on average (98% of their mean size), and too low in each. On the same structures the error was 0.26 eV (77%) in HSE06-D3(BJ), 0.21 eV (62%) in rev-vdW-DF2, 0.19 eV (57%) in RPBE. An apparent activation energy of sticking is only a rough measure of the saddle's energy from the gas. RPBE has no dispersion term, so can put a state that dispersion binds, as it does a large adsorbed molecule, far too high. The methods' agreement is therefore also counted without it."], "members": [{"member": "(000-1) with bilayer steps, at an atom of a step's edge and a top atom bonded to it (bare Si and bare C)", "r²SCAN+rVV10": -3.0, "HSE06-D3(BJ)": -3.21, "rev-vdW-DF2": -2.84, "RPBE": -2.23, "ωB97M-V": -3.08}, {"member": "(0001) with bilayer steps, at an atom of a step's edge and a top atom bonded to it (bare C and bare Si)", "r²SCAN+rVV10": -3.18, "HSE06-D3(BJ)": -3.35, "rev-vdW-DF2": -3.0, "RPBE": -2.49, "ωB97M-V": -3.23}], "agreement": {"margin": 0.03, "all methods but RPBE": {"on_each_member's_sign": {"agree": 2, "disagree": 0}, "on_each_pair's_order": {"agree": 1, "disagree": 0}}, "all methods": {"on_each_member's_sign": {"agree": 2, "disagree": 0}, "on_each_pair's_order": {"agree": 1, "disagree": 0}}, "HSE06-D3(BJ) against r²SCAN+rVV10": {"on_each_member's_sign": {"agree": 2, "disagree": 0}, "on_each_pair's_order": {"agree": 1, "disagree": 0}, "mean_difference": -0.19, "mean_absolute_difference_as_percent_of_the_mean_size": 6.1, "mean_absolute_difference_in_changes_between_members_as_percent_of_their_mean_size": 22.2}, "rev-vdW-DF2 against r²SCAN+rVV10": {"on_each_member's_sign": {"agree": 2, "disagree": 0}, "on_each_pair's_order": {"agree": 1, "disagree": 0}, "mean_difference": 0.17, "mean_absolute_difference_as_percent_of_the_mean_size": 5.5, "mean_absolute_difference_in_changes_between_members_as_percent_of_their_mean_size": 11.1}, "ωB97M-V against r²SCAN+rVV10": {"on_each_member's_sign": {"agree": 2, "disagree": 0}, "on_each_pair's_order": {"agree": 1, "disagree": 0}, "mean_difference": -0.065, "mean_absolute_difference_as_percent_of_the_mean_size": 2.1, "mean_absolute_difference_in_changes_between_members_as_percent_of_their_mean_size": 16.7}, "RPBE against r²SCAN+rVV10": {"on_each_member's_sign": {"agree": 2, "disagree": 0}, "on_each_pair's_order": {"agree": 1, "disagree": 0}, "mean_difference": 0.73, "mean_absolute_difference_as_percent_of_the_mean_size": 23.6, "mean_absolute_difference_in_changes_between_members_as_percent_of_their_mean_size": 44.4}}}]}